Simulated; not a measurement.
{"formula": "CaU2O7", "space_group": "R-3m", "property": "spin–orbit splittings at the band edges", "method": {"name": "r²SCAN with spin–orbit coupling", "program": "dft", "known_error": "In our tests on 11 semiconductors with no atom heavier than tellurium, r²SCAN's split-off energies were typically 5% under the measured ones (in Carrier and Wei, arXiv:cond-mat/0403409), while its gaps are usually too narrow, and its spin splittings have had only one test against measurement (Sakano et al., arXiv:1205.3005)."}, "notes": ["The bands, and so the gap, were made self-consistent with spin–orbit coupling, with no atom moved.", "The crystal has an inversion, which with time reversal keeps every level twofold, so no band's spins are split.", "Coordinates of k are in the reciprocal axes of the conventional cell.", "The remaining notes are on the crystal's structure and ground state.", "Where empty 5f levels set the gap, that in r²SCAN can be far narrower than a hybrid functional's, and we haven't tested it against measurement.", "With spin–orbit coupling a gap in r²SCAN is usually too narrow, so it needn't be nearer the real one than the gap without."], "structure": {"cell": {"a": 3.829, "c": 30.154}, "sites": [["Ca", "3a", 0, 0, 0], ["U", "6c", 0, 0, 0.4319], ["O", "3b", 0, 0, 0.5], ["O", "6c", 0, 0, 0.0806], ["O", "6c", 0, 0, 0.2202], ["O", "6c", 0, 0, 0.3662]], "relaxed_in": "r²SCAN", "starting_structure": "a calculated one from the Alexandria database"}, "values": {"r²SCAN_gap_without_the_coupling_eV": 2.16, "r²SCAN_gap_with_the_coupling_eV": 1.95, "valence_top_at": "near k = (0.22, 0.01, 0.64)", "conduction_bottom_at": "zone-boundary point k = (0, 0.5, 1)", "valence_spin_splitting_meV": 0, "valence_spin_splitting_coefficient_α_eV_Å": 0, "conduction_spin_splitting_meV": 0, "conduction_spin_splitting_coefficient_α_eV_Å": 0}, "ground_state": {"method": "r²SCAN", "program": "dft", "energy_above_hull_meV_per_atom": 33, "magnetic_order": "none"}, "notes_on_the_results": {"notes": ["Without the coupling, the conduction edge at the zone-boundary point k = (0, 0.5, 1) has three levels within 158 meV. With it, the second pair of levels there lies 92 meV higher than the first, and the third 343 meV higher. The closest fit to one threefold level has a split-off energy of 266 meV, with the reverse of the coupling's sign in p orbitals. That doesn't count as a value, since they may be unrelated f levels of U.", "Without the coupling, the valence edge isn't a threefold level that lies clear of the other bands, so it gets no split-off energy."]}, "run_times": {"this_property": ["r²SCAN+SOC single point with band energies (10 atoms, 100 k-points, with a search for the band edges over many further k-points): 11 s on 16 vCPUs (Intel Xeon)."]}}